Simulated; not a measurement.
{"material": "amorphous Al₅₂Ti₃₅Ta₁₃ oxide", "nominal_atomic_percent": {"Al": 18.54, "O": 64.35, "Ta": 4.63, "Ti": 12.48}, "how_its_cells_were_made": "The learned potential PET-MAD-S 1.6 cooled 6 melts of about 100 atoms (starting temperature 3100 to 3600 K) at 68 to 80 K/ps, with its pressure corrected to DFT's, to 45% of their starting temperature, and then to 300 K in a few ps. VASP, in r²SCAN+rVV10 without spin, then relaxed each glass's atoms and volume at 0 K. Springs kept the hot anions from pairing. So fast a quench leaves more disorder than a real glass has, and the composition may really crystallise or unmix.", "cell": "Number 1 of 6. One cell's values scatter about the glass's.", "atoms_in_the_cell": {"Al": 19, "O": 65, "Ta": 5, "Ti": 12}, "structure": {"method": "A learned potential's quench, last relaxed in r²SCAN+rVV10 by our DFT code.", "cubic_cell_side_angstrom": 10.482, "positions_angstrom": {"Al": [[7.7, 2.64, 10.04], [6.09, 1.35, 5.75], [4.36, 7.78, 8.57], [4.64, 1.94, 0.14], [4.37, 5.78, 6.63], [4.93, 8.59, 5.07], [8.84, 0.79, 7.82], [7.03, 4.97, 1.39], [5.36, 2.86, 3.1], [9.72, 8.88, 5.97], [2.75, 10.34, 9.29], [2.39, 8.51, 6.55], [5.94, 5.85, 3.85], [8.97, 8.84, 0.06], [3.68, 4.74, 0.5], [6.76, 9.52, 6.99], [5.89, 2.26, 8.22], [0.03, 1.07, 10.11], [6.28, 5.25, 9.19]], "O": [[9.01, 1.79, 9.32], [6.27, 4.33, 2.97], [6.56, 7.99, 6.04], [2.79, 8.76, 8.42], [8.07, 3.43, 1.04], [4.79, 8.01, 10.37], [0.73, 0.5, 3.05], [3.12, 8.44, 2.21], [4.24, 0.25, 10.11], [1.76, 0.7, 0.03], [1.4, 3.21, 2.95], [3.31, 2.97, 0.95], [3.52, 6.1, 1.63], [10.46, 5.41, 7.93], [8.13, 0.42, 2.78], [7.56, 6.56, 4.21], [2.74, 0.77, 7.75], [5.76, 1.43, 4.03], [2.35, 5.66, 4.1], [4.86, 6.02, 8.36], [6.2, 9.44, 1.24], [9.23, 7.25, 6.4], [7.77, 9.66, 9.59], [8.73, 5.49, 2.1], [6.98, 0.99, 7.47], [0.23, 2.44, 0.84], [2.49, 5.07, 9.72], [4.01, 7.55, 6.58], [8.65, 4.84, 5.92], [0.86, 9.67, 6.19], [9.9, 10.22, 0.68], [0.88, 8.45, 2.84], [9.37, 3.23, 3.42], [0.86, 5.48, 1.8], [1.39, 7.09, 6.33], [5.8, 5.43, 5.66], [6.32, 1.48, 9.87], [7.49, 2.42, 5.42], [5.44, 4.57, 0.25], [10.0, 4.66, 10.23], [5.47, 9.29, 3.41], [9.81, 1.75, 6.5], [7.5, 6.1, 8.01], [2.17, 2.13, 5.76], [3.13, 0.66, 2.51], [3.93, 3.39, 3.87], [6.94, 3.62, 8.71], [4.27, 2.72, 8.98], [5.54, 1.8, 1.69], [0.52, 4.11, 5.51], [5.64, 9.01, 8.28], [10.33, 6.37, 4.14], [3.19, 4.45, 6.48], [6.28, 6.58, 2.0], [9.23, 8.94, 4.27], [5.55, 10.15, 5.86], [3.08, 9.2, 4.94], [8.55, 9.75, 6.91], [4.98, 2.36, 6.67], [4.73, 7.13, 3.9], [1.44, 2.86, 8.25], [7.56, 5.82, 10.33], [8.85, 8.27, 1.75], [9.71, 7.6, 9.6], [0.16, 0.3, 8.44]], "Ta": [[10.02, 4.02, 1.78], [9.74, 9.86, 2.67], [9.13, 3.18, 5.28], [2.28, 3.8, 4.59], [4.99, 7.92, 1.9]], "Ti": [[9.04, 6.03, 9.19], [3.23, 2.71, 7.39], [1.99, 1.81, 1.72], [2.29, 9.68, 3.31], [7.45, 6.41, 6.21], [6.31, 0.3, 2.67], [1.98, 6.64, 2.61], [5.98, 9.82, 9.93], [8.97, 6.96, 3.2], [0.99, 4.41, 9.08], [0.09, 5.95, 5.99], [1.06, 0.93, 6.92]]}}, "density": {"method": "The volume that VASP's r²SCAN+rVV10 gave after the learned potential's quench.", "known_error": "It was 4% from the measured density (root mean square) in 45 oxide glasses and dense films.", "g_per_cm3": 4.37}, "thermal_conductivity": {"method": "Calculated by the harmonic theory of Allen and Feldman, in r²SCAN+rVV10 without spin, by our plane-wave PAW DFT code. That relaxed the cell's atoms again at its volume, to 0.003 eV/Å, and found its force constants by perturbation theory, at 500 eV and Γ. They were interpolated to 4×4×4 wavevectors, with the long-ranged forces of the Born charges. A mode's diffusivity sums its couplings to the others by the heat flux, and we gave that sum's delta function a Gaussian's standard deviation of 1.3 meV, which is four spacings of the lower half of the modes. The modes have Bose–Einstein statistics, and the structure is frozen at every temperature. Anharmonicity, the long free paths of sound waves, any electrons' heat and a film's interfaces are left out.", "known_error": "It usually reads low, and it failed its check on films. For about 55 bulk oxide glasses at room temperature, it gave a median 0.8 of the measured value, and 0.65 to 1.1 for eight in ten. About a quarter of those were measured as diffusivities, which we multiplied by our own heat capacities. For 19 oxide and nitride films the median was 0.8 too, but that range was 0.5 to 1.6, and it predicted the changes between one laboratory's films no better than assuming none. In–Zn and In–Ga–Zn oxides read 0.45 to 0.75, and no oxide of Hf or Zr could be checked. Other temperatures are nearly unchecked, and the cold values can be much lower still, as Si₃N₄'s was at 100 K.", "at_300_k_w_per_m_k": 1.17, "along_x_y_and_z_at_300_k_w_per_m_k": [1.21, 1.09, 1.21], "by_temperature_w_per_m_k": {"100 K": 0.46, "150 K": 0.716, "200 K": 0.914, "250 K": 1.06, "300 K": 1.17, "400 K": 1.31, "500 K": 1.39, "600 K": 1.44}}, "dielectric_response": {"method": "Perturbation theory in r²SCAN+rVV10 by our DFT code, on a shifted 2×2×2 mesh, with the ions' part from the harmonic modes at Γ. One soft mode can dominate that part in a cell.", "known_error": "These weren't themselves checked against measurements. In 356 oxide cells both constants were a median 2% above those of a method in VASP, whose static constant erred by about 25% against measured oxides. That one was 1.6 to 1.8 times too high for five of nine films with much La or Zr, and only 0.4 to 0.6 of the four highest measured constants, those of Nb₂O₅, SrTa₂O₆, LaLuO₃ and a bismuth borate.", "electronic_dielectric_constant": 3.95, "static_dielectric_constant": 14.4, "mean_born_charges_e": {"Al": 3.15, "O": -2.23, "Ta": 5.97, "Ti": 4.59}}, "run_times": ["r²SCAN+rVV10 relaxation, perturbation theory with a field and Allen–Feldman sums in our DFT code (101 atoms): 431 s on 16 vCPUs (AMD EPYC)."]}